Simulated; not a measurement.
{"formula": "BaCu2Ga3", "space_group": "P6/mmm", "property": "relaxed structure and formation energy", "method": {"name": "r²SCAN", "program": "dft", "known_error": "On alloys and other crystals with few anions or none in our tests, it missed measured formation enthalpies by 0.05 eV per atom and volumes by 1.5% on average. Its competing phases and elements may have used any of our builds. Put on one zero, their energies agreed within 0.13 meV per atom in nine of ten, but about one magnetic run in fifty ended in another state."}, "notes": ["A learned potential took the relaxation's first steps, and DFT finished it. No distortion of lower symmetry was looked for, except any that an order of spins or orbitals brings, so the crystal may be unstable against one.", "The hull is built from a list of measured and predicted phases of these elements, in the same method. Most of those were relaxed by a learned potential and then loosely by DFT, which in a few left the potential's cell as it was.", "In our tests the cohesive energies of 22 transition metals missed by 0.4 eV per atom on average, and a compound carries its elements' errors in proportion.", "The states at the Fermi level are averaged over about 0.1 eV.", "The formation energy is relative to bcc Ba, fcc Cu and α-Ga."], "structure": {"cell": {"a": 5.615, "c": 4.135}, "sites": [["Ba", "1a", 0, 0, 0], ["Cu", "2c", "1/3", "2/3", 0], ["Ga", "3g", 0.5, 0, 0.5]], "relaxed_in": "r²SCAN", "before_relaxation": {"source": "a calculated one from the Alexandria database", "space_group": "P6/mmm", "cell": {"a": 5.65, "c": 4.221}, "sites": [["Ba", "1a", 0, 0, 0], ["Cu", "2c", "1/3", "2/3", 0], ["Ga", "3g", 0.5, 0, 0.5]]}}, "values": {"formation_energy_eV_per_atom": -0.271, "energy_above_hull_meV_per_atom": 96, "cohesive_energy_eV_per_atom": 3.33, "band_gap_eV": 0.0, "states_at_fermi_level_per_eV_per_atom": 0.32, "unenhanced_sommerfeld_coefficient_mJ_per_K2_per_mol_of_atoms": 0.76, "density_g_per_cm3": 6.97, "volume_Å3_per_atom": 18.81, "magnetic_order": "none", "dimensions_of_bonding": 3, "is_polar": false, "nearest_neighbours_Å": {"Cu–Ga": 2.63, "Ba–Cu": 3.24}, "neighbours": {"Ba": "6 Cu at 3.24 Å, 12 Ga at 3.49 Å and 2 Ba at 4.14 Å", "Cu": "6 Ga at 2.63 Å, 3 Ba at 3.24 Å and 3 Cu at 3.24 Å", "Ga": "4 Cu at 2.63 Å, 4 Ga at 2.81 Å and 4 Ba at 3.49 Å [icosahedron]"}, "lowest_mixture_of_other_formulas": [{"formula": "BaCu9Ga4", "space_group": "I4/mcm", "share_of_atoms": 0.518, "formation_energy_eV_per_atom": -0.193, "structure_is_from": "Alexandria"}, {"formula": "BaGa2", "space_group": "P6/mmm", "share_of_atoms": 0.25, "formation_energy_eV_per_atom": -0.577, "structure_is_from": "the Materials Project"}, {"formula": "BaGa4", "space_group": "I4/mmm", "share_of_atoms": 0.232, "formation_energy_eV_per_atom": -0.509, "structure_is_from": "the Materials Project"}], "energy_above_that_mixture_meV_per_atom": 92}, "notes_on_the_results": {"notes": ["The crystal lies 96 meV per atom above another structure of this formula, one from OQMD in space group Cmcm. That structure has a formation energy of −0.367 eV per atom and 18.6 Å³ per atom, and is listed with 12 atoms in its primitive cell. On its own mesh of k-points, that structure's gap is zero in r²SCAN.", "No lower state came from starting with parallel spins."]}, "run_times": {"relaxation_and_ground_state": ["The learned potential PET-MAD, first guess at the structure, which DFT may not use (6 atoms): 6 s on 4 vCPUs (AMD EPYC).", "r²SCAN single point, 5 runs (6 atoms): from 11 s (441 k-points, light settings) to 18 s (441 k-points, spin-polarised, light settings) on 4 vCPUs (Intel Xeon), summing to 72 s.", "r²SCAN relaxation (6 atoms, 441 k-points, 4 steps): 18 s on 4 vCPUs (Intel Xeon).", "r²SCAN relaxation (6 atoms, 972 k-points, 5 steps): 18 s on 16 vCPUs (Intel Xeon).", "r²SCAN single point with band energies (6 atoms, 490 k-points, bands at 171 k-points): 23 s on 4 vCPUs (Intel Xeon).", "Together these used 13 vCPU-minutes."]}}